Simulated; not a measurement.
{"formula": "CsAg5Te3", "space_group": "P4_2/mnm", "property": "an insulator's quasiparticle gap, as photoemission measures it", "method": {"name": "G₀W₀, starting from the crystal as relaxed in r²SCAN+rVV10", "program": "dft", "settings": {"start": "PBE"}, "in_general": "One step of many-body perturbation theory corrects a starting functional's band edges for screened exchange and correlation. Excitons, phonons and spin–orbit coupling, which usually lower absorption edges, are left out. Started from r²SCAN it averaged 0.1 eV above 24 simple solids' measured gaps, and started from HSE06 0.3, scattering by 0.2. From r²SCAN, shallow filled d levels left gaps too narrow, by 1.4 eV in CuCl and 0.5 in ZnO, probably partly because our basis is incomplete. The DFT code calculates the quasiparticle levels. Our own scripts extrapolate them in plane waves and k-points, interpolate the corrections onto the crystal's denser bands, and for heavy atoms may estimate spin–orbit coupling from its effect in r²SCAN."}, "values": {"band_gap_by_G₀W₀_from_PBE_in_eV": null, "least_direct_gap_by_G₀W₀_from_PBE_in_eV": null, "excess_of_the_least_direct_gap_over_the_band_gap_by_G₀W₀_from_PBE_in_eV": null}, "structure": {"cell": {"a": 14.619, "c": 4.547}, "sites": [["Cs", "4f", 0.1114, 0.1114, 0], ["Ag", "4g", 0.1802, 0.8198, 0], ["Ag", "8i", 0.0143, 0.3977, 0], ["Ag", "8i", 0.211, 0.415, 0], ["Te", "4f", 0.3998, 0.3998, 0], ["Te", "8i", 0.1765, 0.6146, 0]], "relaxed_in": "r²SCAN+rVV10", "starting_structure": "a measured one from the Crystallography Open Database"}, "notes_on_the_results": {"notes": ["G₀W₀ from PBE: no result, since PBE leaves this crystal with no gap, or one under 0.1 eV, and so would screen it as a metal. It counts as no value, but on 3 k-points and with nothing extrapolated, the start's gap was 0.01 eV, and G₀W₀'s was −0.57."]}, "run_times": {"this_calculation": ["G₀W₀@PBE quasiparticle energies with their ground state (36 atoms, 3 k-points, 2,511 bands, 100 eV screening cutoff): 11 min on 16 vCPUs (AMD EPYC)."]}}